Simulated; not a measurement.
{"formula": "YCo2Zn9", "space_group": "I4_1/amd", "property": "electric field gradients and quadrupole couplings", "method": {"name": "r²SCAN", "program": "dft", "known_error": "In our tests on 74 crystals, none a known magnet or with a U, 83 quadrupole couplings lay typically 10% from the measured ones, but small ones can be far off, and in four salts with nearly degenerate d orbitals Fe's Mössbauer splittings were mostly 1.6 to 3 times too large."}, "notes": ["The gradients are for atoms at rest. Vzz is the tensor's principal value of largest size. A coupling is the size of eQVzz/h, for the isotope's tabulated quadrupole moment Q (Stone, IAEA, INDC(NDS)-0833, 2021). A site's number counts its element's sites in the structure's order.", "The gradients are those of the magnetic state, whose order, uneven filling of the orbitals or slight distortion can give a site a gradient or an asymmetry that the structure's symmetry forbids. Where it makes a site's atoms differ, the largest is given. An NQR line leaves out the hyperfine field of that order, which would split it.", "The remaining notes are on the crystal's structure and ground state.", "r²SCAN puts the magnetic metals Cr, Fe and Co too low in energy beside many of their compounds, so one that has been made can seem unstable, most of all where that element is among its competing phases.", "r²SCAN can give a metal moments that are too large, or that the real one lacks, and can choose the wrong order."], "caution": "Some of these results are doubtful; see the notes after them.", "values": {"sites": {"Y": {"Vzz_1e21_V_per_m2": 0.18, "asymmetry": 0.0}, "Co": {"Vzz_1e21_V_per_m2": -6.16, "asymmetry": 0.68, "Vzz_axis": "at right angles to c", "isotope": "59Co", "quadrupole_coupling_size_MHz": 62.5, "highest_NQR_line_MHz": 12.7}, "Zn1": {"Vzz_1e21_V_per_m2": 2.11, "asymmetry": 0.0, "isotope": "67Zn", "quadrupole_coupling_size_MHz": 6.23, "highest_NQR_line_MHz": 1.87}, "Zn2": {"Vzz_1e21_V_per_m2": -3.45, "asymmetry": 0.69, "isotope": "67Zn", "quadrupole_coupling_size_MHz": 10.2, "highest_NQR_line_MHz": 2.83}}}, "structure": {"origin_choice": 2, "cell": {"a": 10.292, "c": 6.663}, "sites": [["Y", "4a", 0, 0.75, 0.125], ["Co", "8d", 0, 0, 0.5], ["Zn", "4b", 0, 0.25, 0.375], ["Zn", "32i", 0.1217, 0.0447, 0.1856]], "relaxed_in": "r²SCAN", "starting_structure": "a calculated one from the Alexandria database"}, "ground_state": {"method": "r²SCAN", "program": "dft", "energy_above_hull_meV_per_atom": 54, "magnetic_order": "antiferromagnetic"}, "notes_on_the_results": {"notes": ["By Löwdin's projections, Co's d orbitals hold 8.01 electrons, and dxy + dx²−y² − (dxz + dyz)/2 − dz² is −0.22, with z along the axis of Vzz. These counts move charge from anions to cations, so they compare only between sites with like neighbours, and to about 0.03 electron. A positive imbalance makes Vzz more positive, but uneven p orbitals, which aren't counted, often outweigh it.", "At Y, Zn1 and Zn2, a coarser mesh of k-points may change the gradient by up to a quarter, or by 0.04 × 10²¹ V/m² where it is small."]}, "run_times": {"this_property": ["r²SCAN single point with electric field gradients, 2 runs (24 atoms, spin-polarised): 2.5 min (256 k-points) and 5.4 min (640 k-points) on 16 vCPUs (Intel Xeon).", "r²SCAN single point (24 atoms, 256 k-points, spin-polarised): 1.9 min on 16 vCPUs (AMD EPYC).", "Together these used 2.6 vCPU-hours."]}}